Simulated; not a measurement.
{"formula": "Ag2InBS4", "space_group": "I-4", "property": "effective masses", "method": {"name": "r²SCAN without spin–orbit coupling or phonons, as the bare bands' conductivity masses, averaged over each edge's carriers at 300 K", "program": "The DFT code and BoltzTraP2 26.3.1", "known_error": "In our tests against HSE06 with spin–orbit coupling, r²SCAN's mean masses were 8% off for the electrons of 12 semiconductors and 13% off for the holes of nine, which were mostly too light."}, "notes": ["A carrier's mass is the harmonic mean over directions.", "The distance to the next band is the least at one k-point, among the states within 0.1 eV of the edge.", "Coordinates of k are in the reciprocal axes of the conventional cell.", "The remaining notes are on the crystal's structure and ground state.", "r²SCAN puts Cu's and Ag's filled d levels too high, so such a compound's gap is typically 0.6 to 1.1 eV too narrow, and can close."], "values": {"electron_mass_mₑ": 0.22, "electron_masses_by_direction_mₑ": {"in the ab plane": 0.22, "along c": 0.21}, "electron_density_of_states_mass_mₑ": 0.21, "effective_density_of_conduction_states_at_300_K_per_cm3": 2.3e+18, "conduction_bottom_at": "Γ", "distance_to_the_next_conduction_band_eV": 1.28, "hole_mass_mₑ": 0.94, "hole_masses_by_direction_mₑ": {"in the ab plane": 0.77, "along c": 1.7}, "hole_density_of_states_mass_mₑ": 2.3, "effective_density_of_valence_states_at_300_K_per_cm3": 8.8e+19, "valence_top_at": "near k = (0.55, 0.01, 0)", "distance_to_the_next_valence_band_eV": 0.76}, "structure": {"cell": {"a": 5.658, "c": 10.107}, "sites": [["Ag", "2a", 0, 0, 0], ["Ag", "2c", 0, 0.5, 0.25], ["In", "2b", 0, 0, 0.5], ["B", "2d", 0, 0.5, 0.75], ["S", "8g", 0.1992, 0.2955, 0.6437]], "relaxed_in": "r²SCAN", "starting_structure": "a calculated one, made by putting other elements into a structure from the Materials Project or the Crystallography Open Database and relaxing it with the learned potential PET-OMat"}, "ground_state": {"method": "r²SCAN", "program": "dft", "energy_above_hull_meV_per_atom": 23, "magnetic_order": "none"}, "run_times": {"this_property": ["r²SCAN single point with band energies, 3 runs (8 atoms, 4×4×4 k-mesh): from 5 s (bands at 1 k-point) to 12 s (bands at 75 k-points) on 4 vCPUs (AMD EPYC), summing to 27 s.", "r²SCAN single point with band energies, 4 runs (8 atoms, 4×4×4 k-mesh): from 8 s (bands at 287 k-points) to 19 s (bands at 254 k-points) on 16 vCPUs, summing to 58 s.", "BoltzTraP2, band interpolation and Boltzmann transport (8 atoms, 4 bands, 624 irreducible k-points): 32 s on 4 vCPUs (AMD EPYC).", "Together these used 19 vCPU-minutes."]}}